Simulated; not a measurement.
{"formula": "K3Sc3HfSe8", "space_group": "R-3m", "property": "Bader charges", "method": {"name": "r²SCAN+rVV10, with Bader's analysis of the density", "program": "our DFT code", "known_error": "In our tests on over 100 crystals, our DFT code's and VASP's mean charges of an element differed by 0.01 e in the median, and by about 0.3 e at most, in perchlorates, where our DFT code's match a calculation with all the electrons."}, "notes": ["Sites are numbered by element in the order of the structure's list, and are given only where an element's atoms differ by 0.05 e or more.", "A Bader charge is not an oxidation state: in a salt it's usually smaller, and in an alloy it also counts how the atoms share the space.", "Our own script averages the atoms' charges, and gives any maximum of the density on a bond between two like atoms of a non-metal or metalloid to those atoms.", "The values leave out spin–orbit coupling.", "The remaining notes are on the crystal's structure and ground state.", "The gap in r²SCAN+rVV10 is typically 20 to 30% too narrow, by our tests.", "With spin–orbit coupling a gap in r²SCAN+rVV10 is usually too narrow, so it needn't be nearer the real one than the gap without."], "values": {"mean_charges_e": {"K": 0.8, "Sc": 1.82, "Hf": 2.13, "Se": -1.25}, "charges_of_unlike_sites_e": {"Se1": -1.29, "Se2": -1.23}, "mean_basin_volumes_Å3": {"K": 21.3, "Sc": 10.7, "Hf": 13.3, "Se": 36.0}}, "structure": {"cell": {"a": 7.808, "c": 22.969}, "sites": [["K", "9d", 0.5, 0, 0.5], ["Sc", "9e", 0.5, 0, 0], ["Hf", "3a", 0, 0, 0], ["Se", "6c", 0, 0, 0.2679], ["Se", "18h", 0.1653, 0.8347, 0.0654]], "relaxed_in": "r²SCAN+rVV10", "starting_structure": "a calculated one from the Alexandria database"}, "ground_state": {"method": "r²SCAN+rVV10", "program": "our DFT code", "energy_above_hull_meV_per_atom": 1, "magnetic_order": "none"}, "run_times": {"this_property": ["Our DFT code, r²SCAN+rVV10 single point with Bader charges (15 atoms, 100 k-points): 69 s on 4 vCPUs (Intel Xeon)."]}}